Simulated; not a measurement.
{"material": "amorphous Ge₁₅Te₇₀Se₁₅", "family": "selector and phase-change alloys", "design": {"base": "Te", "second": "Ge", "second_percent": 15, "third": "Se", "third_percent": 15, "fourth": null, "fourth_percent": 0}, "nominal_atomic_percent": {"Ge": 15.0, "Se": 15.0, "Te": 70.0}, "method": "One cell of this glass, which learned potentials quenched from the melt and DFT then relaxed. One cell's values scatter about the glass's. The melts were cooled under a load, which was chosen to bring six trial glasses near their measured densities. So fast a quench leaves more disorder than a real glass has, and the composition may really crystallise or unmix. VASP then calculated the cells in r²SCAN+rVV10 at one k-point, without spin. A cell counts as relaxed if no force is over 0.15 eV/Å. A learned potential proposes how the ions follow a strain or a field, and directions in which it slides are pinned. That can leave one cell's modulus a fifth too high. The moduli are Voigt's averages, an upper bound. Neighbours are counted within 0.4 Å of the sum of their covalent radii but not across four-membered rings, and their means are over the atoms. The mean bond length averages each kind of bond's median. The formation energy is from the elements' crystals and molecules, whose runs had their own cutoff and k-meshes, with no correction. The electrons' responses are plain r²SCAN's. The spectrum is of independent electrons on a finer mesh, with the empty bands raised by HSE06's shift. Tauc's line is fitted where α is 100,000 to 400,000 per cm. The index is at 1550 nm, from that spectrum alone. The index leaves out the defects' absorption, below the Tauc gap or under 0.25 eV in r²SCAN. A nearly gapless cell's index can be a fifth from the others'.", "check_against_measurements": {"summary": "Against measurements on chalcogenide films and glasses, this method's mean error, and its root-mean-square error in a change, were: density 3% low and 4% (32 cases, and 1 with no value); Young's modulus 14% low and 20% (32 cases); index 7% high and 11% (18 cases); dielectric constant κ 4% high and 24% (8 cases, and 2 with no value); Tauc gap 22% low and 29% (27 cases). Over amorphous materials of all sorts, they were 1% high and 2% for 50 bond lengths, and 1% high and 13% for 53 coordination numbers. Between like materials the Tauc gap did no better than predicting no change. There were too few cases to judge dielectric constant κ. No formation energy or thermal conductivity was compared.", "properties": {"density": {"bar": "met", "least_change_taken_as_resolved": "10%"}, "Young's modulus": {"bar": "missed, with an error in a change of 20%, against a bar of 13% and 44% for predicting no change", "least_change_taken_as_resolved": "22%"}, "refractive index": {"bar": "missed, with an error in a change of 11%, against a bar of 3.5% and 22% for predicting no change", "least_change_taken_as_resolved": "13%"}, "mean bond length": {"bar": "missed, with an error in a change of 2.7% among films, against a bar of 2% and 22% for predicting no change", "least_change_taken_as_resolved": "4%"}, "mean coordination number": {"bar": "missed, with an error in a change of 13% (15% among films), against a bar of 10% and 69% for predicting no change", "least_change_taken_as_resolved": "17%"}}, "failed": {"Tauc gap, between like materials": "an error in a change of 29%, against a bar of 9% and 24% for predicting no change"}}, "atoms_in_the_cell": {"Ge": 15, "Se": 15, "Te": 70}, "density_g_per_cm3": 5.309, "youngs_modulus_gpa": 19.307, "mean_coordination": 2.38, "mean_bond_length_angstrom": 2.665, "formation_energy_ev_per_atom": 0.034, "refractive_index": 4.245, "tauc_gap_ev": 0.733, "bulk_modulus_gpa": 14.332, "shear_modulus_gpa": 7.568, "hse06_gap_between_levels_at_gamma_ev": 0.542, "failures": ["It gave no response to a field. The electrons didn't reach self-consistency."], "structure_from_the_learned_potential": {"cubic_cell_side_angstrom": 15.011, "positions_angstrom": {"Ge": [[3.052, 0.106, 1.806], [13.995, 8.327, 4.732], [1.545, 2.066, 13.69], [5.68, 1.996, 9.045], [0.816, 5.511, 4.192], [9.627, 13.427, 2.263], [6.518, 8.653, 14.909], [0.496, 0.572, 10.495], [4.438, 11.594, 0.691], [14.825, 12.019, 3.86], [14.3, 10.274, 10.806], [14.37, 12.839, 8.27], [11.865, 10.87, 3.448], [2.892, 12.207, 6.948], [10.643, 13.784, 14.472]], "Se": [[0.101, 10.17, 5.605], [0.804, 13.432, 6.46], [8.776, 14.601, 4.073], [11.663, 8.786, 4.633], [12.505, 12.718, 4.774], [3.588, 1.789, 0.231], [5.012, 13.784, 1.491], [8.399, 13.74, 0.224], [11.705, 14.323, 1.522], [3.991, 11.895, 4.9], [9.69, 11.045, 2.529], [13.532, 14.713, 9.48], [0.187, 3.485, 3.044], [0.777, 11.872, 9.874], [13.677, 10.706, 1.981]], "Te": [[14.005, 12.797, 13.411], [8.002, 2.765, 9.903], [8.557, 1.965, 7.214], [3.994, 5.494, 8.71], [9.729, 5.717, 7.041], [8.255, 12.22, 6.14], [10.365, 14.959, 7.679], [11.8, 10.963, 10.383], [0.128, 10.291, 13.255], [6.983, 6.609, 5.144], [5.005, 14.214, 12.37], [6.181, 10.16, 1.978], [2.187, 1.237, 8.594], [11.535, 11.439, 13.858], [0.567, 4.595, 10.245], [3.393, 5.745, 4.579], [14.242, 6.146, 6.163], [4.382, 8.443, 13.482], [7.935, 9.612, 11.108], [10.864, 7.199, 13.37], [12.217, 11.498, 7.624], [4.061, 2.284, 11.046], [7.755, 14.184, 11.961], [1.642, 14.442, 12.504], [10.192, 4.1, 3.866], [11.73, 1.773, 4.141], [3.319, 0.938, 4.322], [3.97, 13.307, 9.115], [11.667, 7.637, 9.79], [8.29, 12.32, 10.068], [9.439, 8.315, 8.117], [14.121, 2.587, 11.464], [4.909, 3.448, 7.025], [8.558, 9.913, 13.755], [6.028, 14.725, 7.848], [2.745, 8.649, 2.996], [0.638, 1.554, 4.655], [7.597, 2.546, 1.197], [11.308, 7.689, 1.11], [12.5, 1.479, 6.764], [5.678, 5.626, 12.781], [2.374, 7.806, 10.899], [14.768, 7.97, 9.67], [11.34, 0.344, 12.492], [6.323, 6.919, 8.7], [7.791, 6.398, 11.06], [6.666, 10.448, 7.577], [0.673, 3.425, 7.739], [14.595, 1.314, 0.36], [12.542, 5.03, 13.054], [5.531, 8.941, 5.52], [3.845, 3.844, 2.484], [12.673, 5.513, 2.06], [2.027, 10.876, 1.39], [7.462, 3.227, 3.853], [1.113, 4.927, 0.112], [0.758, 14.002, 1.283], [10.044, 2.708, 13.092], [7.23, 6.24, 0.652], [6.356, 13.234, 4.331], [6.348, 2.831, 12.632], [4.594, 11.524, 13.075], [10.318, 3.378, 0.91], [0.178, 7.469, 2.45], [11.714, 4.959, 8.886], [3.94, 9.842, 9.816], [2.44, 9.67, 7.478], [3.854, 5.738, 0.435], [0.003, 6.472, 13.11], [8.648, 7.213, 2.904]]}}, "structure_relaxed_by_dft": {"cubic_cell_side_angstrom": 15.191, "positions_angstrom": {"Ge": [[3.241, 0.192, 1.627], [14.467, 8.576, 4.712], [1.5, 2.034, 13.656], [5.89, 1.947, 9.174], [1.145, 5.727, 4.116], [9.895, 13.647, 2.261], [6.587, 8.755, 15.12], [0.501, 0.54, 10.529], [4.484, 11.86, 0.56], [15.155, 12.356, 3.832], [14.265, 10.357, 10.881], [14.623, 12.923, 8.325], [12.231, 11.122, 3.456], [3.009, 12.429, 7.143], [10.804, 14.119, 14.612]], "Se": [[0.333, 10.458, 5.54], [0.875, 13.571, 6.545], [8.782, 14.823, 4.028], [12.109, 8.97, 4.538], [12.814, 12.994, 4.756], [3.597, 1.899, 0.022], [5.178, 14.045, 1.197], [8.57, 13.938, 0.278], [11.918, 14.614, 1.509], [3.864, 12.097, 4.905], [9.951, 11.319, 2.739], [13.73, 14.732, 9.614], [0.411, 3.701, 2.997], [0.772, 11.702, 9.839], [13.971, 11.024, 1.91]], "Te": [[14.138, 13.026, 13.378], [8.369, 2.496, 9.852], [8.657, 1.433, 7.19], [4.147, 5.406, 9.214], [8.964, 5.222, 7.905], [7.99, 11.582, 5.77], [10.514, 14.595, 7.543], [11.895, 11.383, 10.408], [0.011, 10.5, 13.306], [7.396, 7.084, 5.186], [4.881, 14.382, 12.413], [5.99, 10.238, 2.051], [2.275, 1.165, 8.691], [11.56, 11.775, 13.866], [0.606, 4.557, 10.186], [3.745, 5.766, 4.39], [14.951, 6.478, 6.203], [4.556, 8.425, 13.55], [7.856, 9.925, 11.379], [10.916, 7.569, 13.387], [12.462, 11.636, 7.631], [4.504, 2.171, 11.395], [7.677, 14.512, 12.126], [1.604, 14.503, 12.548], [10.361, 4.313, 4.435], [11.902, 1.995, 4.484], [3.608, 1.143, 4.103], [3.94, 13.472, 9.479], [11.35, 8.079, 9.681], [8.349, 12.52, 10.362], [9.553, 7.827, 7.043], [14.298, 2.6, 11.457], [5.056, 3.626, 7.341], [8.66, 10.085, 14.02], [6.082, 14.777, 8.081], [3.192, 8.887, 2.679], [0.94, 1.739, 4.55], [7.966, 1.502, 2.364], [11.583, 7.95, 0.915], [12.597, 1.218, 7.022], [5.52, 5.611, 13.273], [2.042, 7.779, 11.027], [14.336, 7.935, 9.887], [11.345, 0.699, 12.764], [6.465, 6.981, 9.272], [7.746, 6.557, 11.694], [6.468, 10.605, 7.776], [0.691, 3.275, 7.729], [14.855, 1.286, 0.301], [12.565, 5.349, 12.892], [5.064, 8.665, 6.25], [3.955, 3.916, 2.206], [12.721, 5.514, 1.459], [2.096, 11.097, 1.265], [7.651, 3.517, 4.165], [0.686, 4.712, 15.044], [0.949, 14.214, 1.225], [10.116, 2.952, 13.799], [7.395, 6.441, 0.87], [6.104, 13.265, 4.475], [6.785, 2.798, 12.813], [4.714, 11.607, 13.199], [10.669, 3.61, 1.348], [0.457, 7.75, 2.455], [10.839, 5.304, 9.966], [3.943, 9.548, 10.057], [2.581, 9.728, 7.596], [3.262, 5.805, 0.257], [15.082, 6.582, 13.04], [9.016, 7.577, 2.827]]}}, "run_times": ["melt and quench on a learned NEP in LAMMPS, and an anneal on PET-MAD-S 1.6, 6 runs (100 atoms): 875 to 1,380 s each on 4 vCPUs (AMD EPYC).", "r²SCAN+rVV10 relaxation in VASP, 6 runs (100 atoms): 1,279 to 3,610 s each on 16 vCPUs (AMD EPYC, Intel Xeon).", "a step, with no result, 4 runs: 186 to 21,970 s each on 16 vCPUs (AMD EPYC, Intel Xeon).", "r²SCAN+rVV10 elastic constants in VASP, 6 runs (100 atoms): 1,007 to 2,014 s each on 16 vCPUs (AMD EPYC).", "HSE06 levels in VASP, 4 runs (100 atoms): 196 to 589 s each on 16 vCPUs (AMD EPYC, Intel Xeon).", "r²SCAN optical spectrum in VASP, 4 runs (100 atoms): 750 to 874 s each on 16 vCPUs (AMD EPYC)."]}